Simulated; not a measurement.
{"formula": "Lu4Sc2C3S3", "space_group": "C2/c", "property": "band gap", "method": {"name": "HSE06, without phonons or spin–orbit coupling, but for the values that name the coupling", "program": "dft", "known_error": "In our tests on 27 semiconductors to which it gave under 1 eV, HSE06 missed the measured gap by 0.2 eV on average."}, "notes": ["The change that spin–orbit coupling makes to the gap is from HSE06 made self-consistent with it.", "Coordinates of k are in the reciprocal axes of the conventional cell."], "values": {"band_gap_eV": 0.48, "gap_type": "indirect", "valence_top_at": "Γ", "conduction_bottom_at": "zone-boundary point k = (1, 0, 0)", "least_direct_gap_eV": 1.09, "least_direct_gap_at": "zone-boundary point k = (1, 0, 0)", "band_gap_with_spin_orbit_eV": 0.45, "conduction_bottom_with_spin_orbit_at": "zone-boundary point k = (0.5, 0.5, −0.5)", "least_direct_gap_with_spin_orbit_eV": 1.08}, "structure": {"cell": {"a": 10.644, "b": 6.144, "c": 12.816, "beta": 106.04}, "sites": [["Lu", "8f", 0.1182, 0.084, 0.1044], ["Lu", "8f", 0.2155, 0.0827, 0.3956], ["Sc", "8f", 0.0496, 0.4174, 0.9008], ["C", "4c", 0.25, 0.25, 0], ["C", "8f", 0.081, 0.257, 0.5], ["S", "4e", 0, 0.9082, 0.25], ["S", "8f", 0.1626, 0.4208, 0.2502]], "relaxed_in": "r²SCAN", "starting_structure": "a calculated one from the Open Quantum Materials Database"}, "ground_state": {"method": "r²SCAN", "program": "dft", "energy_above_hull_meV_per_atom": 23, "band_gap_eV": 0.08, "magnetic_order": "none"}, "run_times": {"this_property": ["HSE06 single point with band energies (24 atoms, 50 k-points, bands at 5 k-points): 62 s on 32 vCPUs (Intel Xeon).", "HSE06 single point with band energies, 2 runs (24 atoms): 34 s (24 k-points, bands at 3 k-points) and 49 s (15 k-points, bands at 5 k-points) on 16 vCPUs.", "r²SCAN+SOC single point with band energies (24 atoms, 72 k-points, with a search for the band edges over many further k-points): 84 s on 16 vCPUs (Intel Xeon).", "HSE06+SOC single point with band energies (24 atoms, 24 k-points, bands at 1 k-point): 5.4 min on 16 vCPUs (AMD EPYC).", "Together these used 2.7 vCPU-hours."]}}